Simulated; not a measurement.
{"material": "YB₂ on ZnS(110)", "family": "metallic compounds on III–V and II–VI semiconductors", "design": {"semiconductor": "ZnS", "face": "(110)", "contact": "YB2"}, "name": "YB₂ on ZnS(110)", "semiconductor": "ZnS", "semiconductor_face": "(110)", "contact": "YB2", "contact_structure": "relaxed from COD 1510853", "contact_space_group": "P6/mmm", "spin": "none, so any magnetic order is left out", "terminating_element": null, "segregated_element": null, "method": "Periodic cells of alternating semiconductor and contact, each with two interfaces and its own orientation of the contact, which takes the strain. The learned potential PET-MAD chose each cell's endings and arrangement. Our DFT code then relaxed all but the semiconductor's middle in r²SCAN (PAW, 480 eV). A barrier joins r²SCAN's Fermi level to the bulk's HSE06 band edges through the electrostatic potential in that middle, with spin–orbit coupling in the valence edge. It and the interface energy are means of the cell's two interfaces. The interface energy is against the bulk semiconductor and the strained contact, whose strain energy is the learned potential's, at the chemical potentials given, which are in the middle of any range that is left free, and against the pure element for any added atoms. That with no reservoir has each cell at the potentials that favour it least, of those that the two crystals allow. A relaxation has settled once its forces are under 0.12 eV/Å and the next step promises under 0.03 eV, or once they are under 0.35 eV/Å and two steps have gained under 0.03 eV.", "check_against_measurements": {"summary": "This method failed its comparison with measurements on such contacts. Against 47 published barriers of cleanly laid contacts on III–V crystals, nearly all pure metals and two on an antimony-covered face, it was 0.30 eV off (root mean square), and 0.19 eV too low on average. The difference between two contacts on one crystal was 0.22 eV off, which is worse than the 0.17 eV of predicting none, though the difference between two semiconductors under one metal did beat that. These compounds, the ordered alloys and interface energies are unchecked. So these values are this method's, and aren't known to be a real contact's.", "properties": {}}, "notes": ["every interface is clean and at 0 K; the search lets the outer 3 to 4 Å of each crystal mix, which for a reactive metal can take up most or all of the contact, as that may be only 11 Å thick", "the search is short and can miss the lowest arrangement, and the barriers have no image lowering or band bending", "the k-mesh is shifted to leave out the zone's centre, so states at a band's very edge aren't sampled; a negative barrier means that the Fermi level lies in the band, and its size is rough", "VASP supplied the band edges' small steps from the k-mesh to the true extrema, and the spin–orbit shift", "the comparison with measurements above has no II–VI crystal; in a separate one, electron barriers on ZnS, ZnTe and CdTe were nearly 0.4 eV too low"], "caution": "Some of these results are doubtful; see the notes after them.", "electron_barrier_eV": 1.31, "hole_barrier_eV": 2.05, "hse06_band_gap_eV": 3.36, "interface_energy_J_per_m2": -0.23, "interface_energy_with_no_reservoir_J_per_m2": 0.81, "values_are": "means over the cells", "cells_without_a_result": 0, "barrier_standard_error_eV": 0.22, "barrier_standard_error_is": "from the difference between a cell's two interfaces", "chemical_potentials_against_the_elements_eV": {"Zn": -0.98, "S": -0.98, "Y": -0.96, "B": -0.48}, "cells": [{"contact_face": "(10-11)", "contact_strains_percent": [0.0, -2.9], "area_angstrom2": 61.6, "formula": "B43S40Y25Zn35", "electron_barrier_eV": 1.3, "hole_barrier_eV": 2.06, "interface_energy_J_per_m2": -0.17, "rough_electron_barriers_at_the_semiconductors_upper_and_lower_faces_from_the_field_in_its_middle_eV": [1.58, 1.03], "k_mesh": [4, 4, 1], "largest_force_eV_per_angstrom": 0.078, "relaxation_settled": true, "thickest_mixed_layer_angstrom": 1.3, "contact_atoms": 68, "contact_atoms_over_3.6_angstrom_from_the_semiconductors": 43, "structure_from_the_learned_potential": {"lattice_angstrom": [[3.81, 5.388, 0.0], [-7.62, 5.388, 0.0], [-5.111, 0.056, 38.752]], "species": ["B", "B", "B", "B", "Y", "Y", "Y", "Y", "B", "B", "B", "B", "B", "B", "B", "B", "B", "B", "Y", "Y", "Y", "B", "Y", "S", "S", "Zn", "Y", "S", "S", "Zn", "S", "S", "Zn", "Zn", "Zn", "Zn", "S", "Zn", "S", "S", "S", "S", "S", "Zn", "Zn", "Zn", "S", "S", "S", "Zn", "Zn", "Zn", "S", "S", "S", "Zn", "Zn", "Zn", "S", "S", "S", "Zn", "Zn", "Zn", "S", "S", "S", "Zn", "Zn", "Zn", "S", "S", "S", "Zn", "Zn", "Zn", "S", "S", "S", "Zn", "Zn", "Zn", "S", "S", "S", "Zn", "Zn", "Zn", "Zn", "Zn", "S", "Zn", "S", "S", "S", "S", "S", "Y", "Y", "Zn", "S", "Y", "Y", "B", "B", "B", "B", "Y", "B", "B", "B", "Y", "B", "Y", "Y", "B", "B", "B", "B", "B", "B", "B", "B", "Y", "Y", "Y", "Y", "B", "B", "B", "B", "B", "B", "B", "B", "Y", "Y", "Y", "Y", "B", "B", "B", "B"], "cartesian_positions_angstrom": [[-0.12, 1.072, -16.568], [1.746, 3.798, -16.544], [-3.007, 5.154, -16.457], [-1.13, 7.837, -16.447], [-2.343, 2.628, -16.272], [-5.139, 6.663, -16.153], [-0.377, 5.305, -16.131], [-3.271, 9.335, -16.097], [0.357, 2.75, -15.824], [2.263, 5.464, -15.8], [-4.423, 4.092, -15.676], [-2.465, 6.804, -15.666], [-0.663, 3.189, -14.555], [1.482, 6.255, -14.496], [-5.339, 4.776, -14.239], [-3.378, 7.42, -14.128], [-1.878, 2.324, -13.771], [-4.836, 6.477, -13.69], [-2.628, 4.848, -13.697], [0.202, 0.888, -13.695], [1.68, 3.841, -13.632], [-2.874, 9.064, -13.533], [-0.64, 7.555, -13.455], [-3.846, 9.686, -11.826], [-0.297, 4.838, -11.838], [-1.832, 2.86, -11.633], [-3.899, 7.055, -11.44], [-3.83, 4.146, -11.275], [1.982, 6.856, -9.677], [-0.016, 5.566, -9.672], [-2.021, 6.775, -9.483], [-5.679, 6.704, -9.508], [-3.793, 10.843, -9.572], [-3.786, 5.194, -9.195], [-1.815, 2.677, -7.662], [-5.736, 8.128, -7.646], [0.017, 4.135, -7.757], [-1.987, 8.062, -7.574], [-3.833, 9.479, -7.687], [-3.81, 3.881, -7.418], [-1.916, 6.712, -5.696], [-5.723, 6.764, -5.747], [-1.885, 1.35, -5.744], [-3.827, 5.41, -5.656], [-7.616, 5.391, -5.712], [0.012, 5.377, -5.742], [-3.81, 4.041, -3.81], [-3.81, 9.429, -3.81], [0.0, 4.041, -3.81], [-1.905, 8.082, -3.81], [-5.715, 8.082, -3.81], [-1.905, 2.694, -3.81], [-1.905, 6.735, -1.905], [-5.715, 6.735, -1.905], [-1.905, 1.347, -1.905], [-3.81, 5.388, -1.905], [-3.81, 10.776, -1.905], [0.0, 5.388, -1.905], [-3.81, 4.041, 0.0], [-3.81, 9.429, 0.0], [0.0, 4.041, 0.0], [-1.905, 8.082, 0.0], [-5.715, 8.082, 0.0], [-1.905, 2.694, 0.0], [-1.905, 6.735, 1.905], [-5.715, 6.735, 1.905], [-1.905, 1.347, 1.905], [-3.81, 5.388, 1.905], [-7.62, 5.388, 1.905], [0.0, 5.388, 1.905], [-3.81, 4.041, 3.81], [-3.81, 9.429, 3.81], [0.0, 4.041, 3.81], [-1.905, 8.082, 3.81], [-5.715, 8.082, 3.81], [-1.905, 2.694, 3.81], [-1.89, 6.722, 5.729], [-5.732, 6.749, 5.733], [-1.904, 1.382, 5.75], [-3.819, 5.404, 5.696], [-7.631, 5.418, 5.658], [0.02, 5.384, 5.738], [-3.8, 9.316, 7.457], [-3.828, 4.066, 7.601], [0.008, 4.104, 7.718], [-1.902, 2.751, 7.672], [-5.762, 8.072, 7.672], [-1.861, 8.033, 7.66], [-3.802, 10.833, 9.088], [-3.834, 5.435, 9.481], [1.995, 6.777, 9.549], [0.05, 5.469, 9.633], [-5.762, 6.769, 9.609], [-1.925, 6.778, 9.667], [-3.464, 3.776, 11.148], [-3.959, 9.786, 11.206], [-0.057, 4.346, 11.781], [-0.012, 1.614, 11.808], [-1.959, 8.36, 11.983], [0.898, 7.174, 12.723], [-4.16, 6.937, 13.016], [-2.367, 5.04, 13.231], [2.143, 3.998, 13.327], [-0.998, 7.198, 14.215], [-0.106, 0.566, 14.315], [-4.051, 3.232, 14.306], [0.733, 1.925, 14.352], [-5.257, 5.26, 15.394], [-3.077, 3.789, 15.486], [-4.155, 10.3, 15.512], [-1.253, 6.238, 15.509], [1.43, 6.58, 15.531], [-5.939, 7.822, 15.573], [-3.273, 7.814, 15.563], [-0.416, 3.796, 15.734], [-0.703, 8.029, 16.008], [0.239, 1.298, 16.043], [-2.603, 5.324, 16.157], [2.15, 3.995, 16.191], [-1.644, 8.708, 17.542], [-3.54, 5.985, 17.588], [-0.703, 1.948, 17.598], [1.251, 4.654, 17.655], [-5.646, 7.472, 18.016], [-3.73, 10.19, 18.005], [-0.874, 6.148, 18.003], [-2.796, 3.435, 18.01], [-4.925, 4.954, 18.316], [-3.033, 7.659, 18.325], [-0.162, 3.61, 18.383], [1.748, 6.3, 18.374], [-5.832, 5.591, 19.919], [-3.916, 8.289, 19.878], [-1.054, 4.235, 19.92], [0.858, 6.933, 19.917], [1.577, 4.397, 20.333], [-0.326, 1.71, 20.329], [-1.28, 8.443, 20.264], [-3.188, 5.746, 20.271], [-5.33, 7.237, 20.685], [-3.406, 9.964, 20.689], [-0.546, 5.889, 20.687], [-2.453, 3.218, 20.701]]}, "structure_relaxed_in_r2scan": {"lattice_angstrom": [[3.81, 5.388, 0.0], [-7.62, 5.388, 0.0], [-5.101, 0.127, 38.796]], "species": ["B", "B", "B", "B", "Y", "Y", "Y", "Y", "B", "B", "B", "B", "B", "B", "B", "B", "B", "B", "Y", "Y", "Y", "B", "Y", "S", "S", "Zn", "Y", "S", "S", "Zn", "S", "S", "Zn", "Zn", "Zn", "Zn", "S", "Zn", "S", "S", "S", "S", "S", "Zn", "Zn", "Zn", "S", "S", "S", "Zn", "Zn", "Zn", "S", "S", "S", "Zn", "Zn", "Zn", "S", "S", "S", "Zn", "Zn", "Zn", "S", "S", "S", "Zn", "Zn", "Zn", "S", "S", "S", "Zn", "Zn", "Zn", "S", "S", "S", "Zn", "Zn", "Zn", "S", "S", "S", "Zn", "Zn", "Zn", "Zn", "Zn", "S", "Zn", "S", "S", "S", "S", "S", "Y", "Y", "Zn", "S", "Y", "Y", "B", "B", "B", "B", "Y", "B", "B", "B", "Y", "B", "Y", "Y", "B", "B", "B", "B", "B", "B", "B", "B", "Y", "Y", "Y", "Y", "B", "B", "B", "B", "B", "B", "B", "B", "Y", "Y", "Y", "Y", "B", "B", "B", "B"], "cartesian_positions_angstrom": [[-0.115, 1.077, -16.571], [1.717, 3.83, -16.575], [-3.018, 5.184, -16.475], [-1.142, 7.855, -16.476], [-2.381, 2.678, -16.273], [-5.144, 6.683, -16.164], [-0.395, 5.316, -16.137], [-3.284, 9.36, -16.116], [0.356, 2.766, -15.835], [2.248, 5.478, -15.821], [-4.434, 4.109, -15.664], [-2.48, 6.834, -15.682], [-0.666, 3.149, -14.562], [1.516, 6.288, -14.518], [-5.344, 4.803, -14.273], [-3.389, 7.447, -14.161], [-1.884, 2.325, -13.722], [-4.842, 6.494, -13.683], [-2.624, 4.868, -13.704], [0.227, 0.889, -13.652], [1.727, 3.84, -13.639], [-2.888, 9.093, -13.57], [-0.67, 7.585, -13.48], [-3.851, 9.705, -11.802], [-0.26, 4.766, -11.823], [-1.846, 2.87, -11.607], [-3.945, 7.083, -11.434], [-3.844, 4.155, -11.306], [1.978, 6.851, -9.675], [-0.012, 5.526, -9.679], [-2.015, 6.746, -9.496], [-5.671, 6.688, -9.451], [-3.794, 10.838, -9.568], [-3.772, 5.179, -9.206], [-1.81, 2.669, -7.666], [-5.734, 8.129, -7.625], [0.019, 4.125, -7.734], [-1.986, 8.041, -7.6], [-3.827, 9.467, -7.674], [-3.81, 3.874, -7.424], [-1.918, 6.712, -5.694], [-5.719, 6.757, -5.729], [-1.883, 1.345, -5.736], [-3.825, 5.405, -5.666], [-7.613, 5.386, -5.717], [0.01, 5.378, -5.746], [-3.81, 4.041, -3.81], [-3.81, 9.429, -3.81], [0.0, 4.041, -3.81], [-1.905, 8.082, -3.81], [-5.715, 8.082, -3.81], [-1.905, 2.694, -3.81], [-1.905, 6.735, -1.905], [-5.715, 6.735, -1.905], [-1.905, 1.347, -1.905], [-3.81, 5.388, -1.905], [-3.81, 10.776, -1.905], [0.0, 5.388, -1.905], [-3.81, 4.041, 0.0], [-3.81, 9.429, 0.0], [0.0, 4.041, 0.0], [-1.905, 8.082, 0.0], [-5.715, 8.082, 0.0], [-1.905, 2.694, 0.0], [-1.905, 6.735, 1.905], [-5.715, 6.735, 1.905], [-1.905, 1.347, 1.905], [-3.81, 5.388, 1.905], [-7.62, 5.388, 1.905], [0.0, 5.388, 1.905], [-3.81, 4.041, 3.81], [-3.81, 9.429, 3.81], [0.0, 4.041, 3.81], [-1.905, 8.082, 3.81], [-5.715, 8.082, 3.81], [-1.905, 2.694, 3.81], [-1.894, 6.713, 5.705], [-5.726, 6.731, 5.711], [-1.905, 1.369, 5.744], [-3.816, 5.392, 5.702], [-7.632, 5.408, 5.673], [0.016, 5.385, 5.721], [-3.803, 9.306, 7.462], [-3.821, 4.043, 7.579], [0.003, 4.052, 7.64], [-1.913, 2.718, 7.698], [-5.756, 8.042, 7.664], [-1.856, 8.025, 7.643], [-3.796, 10.769, 9.147], [-3.857, 5.404, 9.491], [1.988, 6.728, 9.581], [0.043, 5.407, 9.525], [-5.765, 6.751, 9.581], [-1.909, 6.724, 9.587], [-3.526, 3.787, 11.101], [-3.83, 9.743, 11.275], [0.033, 4.214, 11.582], [0.037, 1.571, 11.828], [-1.899, 8.148, 11.973], [0.76, 6.394, 12.529], [-4.133, 6.826, 13.097], [-2.396, 4.8, 13.21], [2.217, 3.927, 13.371], [-0.794, 6.774, 13.863], [-0.125, 0.648, 14.386], [-4.413, 2.899, 14.565], [0.635, 2.05, 14.38], [-5.282, 5.338, 15.376], [-3.177, 3.786, 15.52], [-4.155, 10.332, 15.527], [-1.134, 6.518, 15.487], [1.443, 6.676, 15.555], [-5.942, 7.906, 15.591], [-3.229, 7.884, 15.6], [-0.454, 3.959, 15.785], [-0.721, 8.195, 16.316], [0.231, 1.436, 16.069], [-2.681, 5.38, 16.214], [2.146, 4.073, 16.234], [-1.624, 8.785, 17.696], [-3.535, 6.066, 17.638], [-0.702, 2.032, 17.627], [1.254, 4.746, 17.676], [-5.636, 7.544, 18.05], [-3.721, 10.272, 18.048], [-0.879, 6.218, 18.038], [-2.787, 3.532, 18.069], [-4.924, 5.045, 18.44], [-3.03, 7.749, 18.394], [-0.157, 3.692, 18.421], [1.758, 6.386, 18.42], [-5.821, 5.682, 19.974], [-3.919, 8.374, 19.929], [-1.044, 4.321, 19.953], [0.859, 7.016, 19.957], [1.584, 4.483, 20.365], [-0.33, 1.797, 20.369], [-1.287, 8.519, 20.329], [-3.181, 5.845, 20.326], [-5.344, 7.328, 20.733], [-3.405, 10.062, 20.723], [-0.528, 5.973, 20.715], [-2.45, 3.3, 20.736]]}}, {"contact_face": "(10-11)", "contact_strains_percent": [6.1, -2.4], "area_angstrom2": 82.1, "formula": "B53S58Y30Zn51", "electron_barrier_eV": 1.32, "hole_barrier_eV": 2.04, "interface_energy_J_per_m2": -0.29, "rough_electron_barriers_at_the_semiconductors_upper_and_lower_faces_from_the_field_in_its_middle_eV": [1.66, 0.98], "k_mesh": [6, 2, 1], "largest_force_eV_per_angstrom": 0.119, "relaxation_settled": true, "thickest_mixed_layer_angstrom": 1.6, "contact_atoms": 83, "contact_atoms_over_3.6_angstrom_from_the_semiconductors": 53, "structure_from_the_learned_potential": {"lattice_angstrom": [[0.0, 5.388, 0.0], [-15.24, 0.0, 0.0], [7.293, 2.719, 40.351]], "species": ["B", "B", "B", "B", "B", "Y", "Y", "Y", "Y", "B", "B", "B", "B", "Y", "B", "B", "B", "B", "B", "B", "B", "B", "B", "Y", "S", "Y", "Y", "Y", "Y", "S", "Zn", "S", "Zn", "S", "S", "S", "S", "S", "Zn", "Zn", "S", "Zn", "Zn", "Zn", "Zn", "Zn", "Zn", "S", "S", "S", "S", "S", "S", "S", "S", "Zn", "Zn", "Zn", "Zn", "S", "S", "S", "S", "Zn", "Zn", "Zn", "Zn", "S", "S", "S", "S", "Zn", "Zn", "Zn", "Zn", "S", "S", "S", "S", "Zn", "Zn", "Zn", "Zn", "S", "S", "S", "S", "Zn", "Zn", "Zn", "Zn", "S", "S", "S", "S", "Zn", "Zn", "Zn", "Zn", "S", "S", "S", "S", "Zn", "Zn", "Zn", "Zn", "S", "S", "S", "S", "Zn", "Zn", "Zn", "Zn", "Zn", "S", "S", "Zn", "S", "S", "Zn", "Zn", "Zn", "Zn", "Zn", "S", "Zn", "S", "S", "S", "S", "S", "S", "S", "Y", "Y", "Y", "Zn", "S", "Y", "Y", "B", "B", "B", "B", "B", "Y", "B", "B", "B", "B", "B", "Y", "Y", "Y", "Y", "B", "B", "B", "B", "B", "B", "B", "B", "B", "B", "Y", "Y", "Y", "Y", "Y", "B", "B", "B", "B", "B", "B", "B", "B", "B", "B", "Y", "Y", "Y", "Y", "Y", "B", "B", "B", "B", "B"], "cartesian_positions_angstrom": [[-4.311, 2.804, -16.496], [-10.389, 0.316, -16.42], [-1.273, 3.738, -16.283], [-7.43, 1.617, -16.237], [-13.39, 4.768, -16.296], [-9.616, 3.015, -16.007], [-12.479, 1.931, -16.004], [-0.338, 0.912, -15.877], [-3.409, 5.454, -15.709], [-2.69, 2.872, -15.739], [-8.762, 0.402, -15.763], [-5.464, 1.698, -15.666], [-11.72, 4.802, -15.794], [-6.456, 4.24, -15.644], [-14.799, 3.666, -15.512], [-4.003, 2.768, -14.764], [-6.7, 1.804, -14.542], [-8.282, 1.403, -14.471], [-14.159, 2.642, -14.317], [-5.227, 2.051, -13.911], [-11.207, 2.11, -13.62], [-9.583, 2.162, -13.512], [-12.826, 2.248, -13.52], [-1.452, 3.527, -13.485], [-1.644, 0.785, -13.448], [-9.894, 5.015, -13.492], [-13.345, 4.945, -13.464], [-7.217, 2.002, -12.113], [-3.71, 1.359, -11.817], [-7.67, 4.654, -11.804], [-10.158, 2.531, -11.534], [-3.663, 4.036, -11.525], [-13.359, 2.53, -11.488], [-15.047, 4.122, -11.427], [-11.518, 4.398, -11.334], [-5.652, 1.334, -9.752], [-1.966, 1.306, -9.591], [-9.472, 1.506, -9.559], [-7.588, 5.361, -9.58], [-0.015, 5.413, -9.551], [-13.348, 1.427, -9.465], [-3.547, 5.0, -9.417], [-11.416, 0.169, -9.362], [-5.724, 2.603, -7.75], [-1.881, 2.6, -7.652], [-13.361, 2.78, -7.584], [-9.517, 2.773, -7.594], [-7.577, 4.059, -7.691], [-0.048, 4.063, -7.631], [-11.419, 4.099, -7.578], [-3.822, 3.911, -7.506], [-13.344, 1.367, -5.727], [-9.502, 1.362, -5.745], [-5.723, 1.35, -5.771], [-1.904, 1.327, -5.712], [-11.43, 0.042, -5.663], [-7.604, -0.011, -5.713], [-3.816, 0.008, -5.684], [-0.001, -0.01, -5.704], [-11.43, 4.041, -3.81], [-7.62, 4.041, -3.81], [-3.81, 4.041, -3.81], [0.0, 4.041, -3.81], [-9.525, 2.694, -3.81], [-5.715, 2.694, -3.81], [-1.905, 2.694, -3.81], [-13.335, 2.694, -3.81], [-9.525, 1.347, -1.905], [-5.715, 1.347, -1.905], [-1.905, 1.347, -1.905], [-13.335, 1.347, -1.905], [-7.62, 0.0, -1.905], [-3.81, 0.0, -1.905], [0.0, 0.0, -1.905], [-11.43, 0.0, -1.905], [-7.62, 4.041, 0.0], [-3.81, 4.041, 0.0], [0.0, 4.041, 0.0], [-11.43, 4.041, 0.0], [-5.715, 2.694, 0.0], [-1.905, 2.694, 0.0], [-13.335, 2.694, 0.0], [-9.525, 2.694, 0.0], [-5.715, 1.347, 1.905], [-1.905, 1.347, 1.905], [-13.335, 1.347, 1.905], [-9.525, 1.347, 1.905], [-3.81, 0.0, 1.905], [0.0, 0.0, 1.905], [-11.43, 0.0, 1.905], [-7.62, 0.0, 1.905], [-3.81, 4.041, 3.81], [0.0, 4.041, 3.81], [-11.43, 4.041, 3.81], [-7.62, 4.041, 3.81], [-1.905, 2.694, 3.81], [-13.335, 2.694, 3.81], [-9.525, 2.694, 3.81], [-5.715, 2.694, 3.81], [-1.902, 1.331, 5.715], [-13.343, 1.333, 5.711], [-9.531, 1.344, 5.698], [-5.71, 1.35, 5.716], [0.0, -0.024, 5.738], [-11.432, -0.006, 5.72], [-7.62, 0.01, 5.697], [-3.814, -0.008, 5.722], [-7.624, 4.063, 7.595], [-11.45, 4.044, 7.638], [-3.797, 4.044, 7.652], [-0.0, 4.013, 7.679], [-9.539, 2.714, 7.578], [-5.718, 2.714, 7.604], [-1.903, 2.676, 7.6], [-13.329, 2.67, 7.605], [-7.681, 5.49, 9.456], [-13.359, 1.234, 9.474], [-9.595, 1.397, 9.474], [-3.804, 5.389, 9.571], [-1.857, 1.291, 9.509], [-5.689, 1.371, 9.514], [-11.409, 5.318, 9.616], [-15.23, 5.274, 9.65], [-1.935, 2.708, 11.262], [-13.268, 2.562, 11.275], [-5.682, 2.889, 11.259], [-7.644, 4.136, 11.302], [-9.552, 2.748, 11.421], [-11.538, 4.014, 11.55], [-3.716, 4.166, 11.557], [-15.2, 4.004, 11.69], [-9.544, 1.048, 12.964], [-6.217, 2.224, 13.407], [-13.201, 1.443, 13.48], [-2.094, 1.706, 13.476], [-7.417, 5.309, 13.811], [-1.948, 4.416, 13.963], [-13.284, 4.109, 13.99], [-0.038, 1.304, 14.565], [-10.583, 3.613, 15.048], [-10.76, 0.88, 15.252], [-4.381, 2.054, 15.197], [-15.139, 4.987, 15.752], [-3.534, 4.504, 15.871], [-8.316, 0.852, 16.207], [-6.895, 1.544, 16.2], [-13.656, 4.709, 16.539], [-8.52, 3.777, 17.2], [-3.105, 3.464, 17.183], [-6.045, 2.338, 17.28], [-0.06, 4.548, 17.399], [-12.44, 0.254, 17.442], [-9.403, 1.088, 17.419], [-14.498, 1.995, 17.435], [-2.21, 0.756, 17.382], [-5.445, 5.094, 17.453], [-11.611, 3.192, 17.573], [-7.669, 1.138, 17.923], [-10.749, 0.227, 18.062], [-1.421, 3.463, 18.004], [-4.437, 2.316, 17.95], [-13.712, 4.574, 18.236], [-13.329, 3.404, 19.578], [-10.289, 4.456, 19.488], [-1.097, 2.32, 19.445], [-4.124, 1.186, 19.392], [-7.233, 5.445, 19.422], [-0.282, 5.07, 19.928], [-12.489, 0.777, 19.962], [-3.304, 3.923, 19.785], [-6.395, 2.811, 19.786], [-9.453, 1.827, 19.875], [-14.679, 2.327, 20.236], [-11.626, 3.398, 20.286], [-2.456, 1.195, 20.149], [-5.528, 5.457, 20.131], [-8.576, 4.428, 20.153], [-14.317, 1.186, 21.86], [-11.26, 2.288, 21.85], [-2.111, 5.435, 21.745], [-5.154, 4.334, 21.677], [-8.196, 3.284, 21.768], [-1.242, 2.712, 22.116], [-13.457, 3.815, 22.199], [-4.327, 1.625, 22.024], [-7.348, 0.559, 22.123], [-10.366, 4.898, 22.122], [-0.411, 5.493, 22.575], [-12.639, 1.239, 22.547], [-3.456, 4.346, 22.386], [-6.518, 3.268, 22.457], [-9.558, 2.238, 22.562]]}, "structure_relaxed_in_r2scan": {"lattice_angstrom": [[0.0, 5.388, 0.0], [-15.24, 0.0, 0.0], [7.279, 2.772, 40.333]], "species": ["B", "B", "B", "B", "B", "Y", "Y", "Y", "Y", "B", "B", "B", "B", "Y", "B", "B", "B", "B", "B", "B", "B", "B", "B", "Y", "S", "Y", "Y", "Y", "Y", "S", "Zn", "S", "Zn", "S", "S", "S", "S", "S", "Zn", "Zn", "S", "Zn", "Zn", "Zn", "Zn", "Zn", "Zn", "S", "S", "S", "S", "S", "S", "S", "S", "Zn", "Zn", "Zn", "Zn", "S", "S", "S", "S", "Zn", "Zn", "Zn", "Zn", "S", "S", "S", "S", "Zn", "Zn", "Zn", "Zn", "S", "S", "S", "S", "Zn", "Zn", "Zn", "Zn", "S", "S", "S", "S", "Zn", "Zn", "Zn", "Zn", "S", "S", "S", "S", "Zn", "Zn", "Zn", "Zn", "S", "S", "S", "S", "Zn", "Zn", "Zn", "Zn", "S", "S", "S", "S", "Zn", "Zn", "Zn", "Zn", "Zn", "S", "S", "Zn", "S", "S", "Zn", "Zn", "Zn", "Zn", "Zn", "S", "Zn", "S", "S", "S", "S", "S", "S", "S", "Y", "Y", "Y", "Zn", "S", "Y", "Y", "B", "B", "B", "B", "B", "Y", "B", "B", "B", "B", "B", "Y", "Y", "Y", "Y", "B", "B", "B", "B", "B", "B", "B", "B", "B", "B", "Y", "Y", "Y", "Y", "Y", "B", "B", "B", "B", "B", "B", "B", "B", "B", "B", "Y", "Y", "Y", "Y", "Y", "B", "B", "B", "B", "B"], "cartesian_positions_angstrom": [[-4.312, 2.782, -16.48], [-10.405, 0.346, -16.452], [-1.275, 3.744, -16.288], [-7.424, 1.602, -16.226], [-13.394, 4.799, -16.283], [-9.608, 2.985, -15.987], [-12.499, 1.968, -15.99], [-0.334, 0.902, -15.887], [-3.403, 5.428, -15.727], [-2.692, 2.858, -15.733], [-8.755, 0.356, -15.758], [-5.464, 1.674, -15.662], [-11.725, 4.806, -15.799], [-6.469, 4.233, -15.623], [-14.813, 3.677, -15.522], [-4.012, 2.818, -14.737], [-6.712, 1.747, -14.558], [-8.292, 1.374, -14.456], [-14.173, 2.67, -14.316], [-5.254, 2.059, -13.908], [-11.224, 2.01, -13.599], [-9.59, 2.098, -13.474], [-12.842, 2.283, -13.495], [-1.47, 3.531, -13.508], [-1.633, 0.787, -13.478], [-9.884, 4.956, -13.526], [-13.349, 4.996, -13.453], [-7.234, 1.984, -12.144], [-3.71, 1.362, -11.858], [-7.664, 4.642, -11.773], [-10.156, 2.528, -11.518], [-3.663, 4.045, -11.504], [-13.322, 2.603, -11.437], [-15.043, 4.134, -11.426], [-11.503, 4.399, -11.337], [-5.646, 1.319, -9.714], [-1.965, 1.315, -9.58], [-9.471, 1.501, -9.543], [-7.58, 5.356, -9.574], [-0.027, 5.421, -9.558], [-13.347, 1.426, -9.459], [-3.572, 5.029, -9.416], [-11.412, 0.167, -9.366], [-5.719, 2.604, -7.752], [-1.882, 2.606, -7.657], [-13.361, 2.784, -7.588], [-9.516, 2.777, -7.595], [-7.578, 4.059, -7.675], [-0.042, 4.065, -7.627], [-11.42, 4.1, -7.574], [-3.818, 3.92, -7.504], [-13.343, 1.369, -5.719], [-9.502, 1.366, -5.733], [-5.721, 1.354, -5.756], [-1.902, 1.332, -5.705], [-11.429, 0.048, -5.671], [-7.601, -0.006, -5.72], [-3.816, 0.013, -5.693], [-0.003, -0.008, -5.712], [-11.43, 4.041, -3.81], [-7.62, 4.041, -3.81], [-3.81, 4.041, -3.81], [0.0, 4.041, -3.81], [-9.525, 2.694, -3.81], [-5.715, 2.694, -3.81], [-1.905, 2.694, -3.81], [-13.335, 2.694, -3.81], [-9.525, 1.347, -1.905], [-5.715, 1.347, -1.905], [-1.905, 1.347, -1.905], [-13.335, 1.347, -1.905], [-7.62, 0.0, -1.905], [-3.81, 0.0, -1.905], [0.0, 0.0, -1.905], [-11.43, 0.0, -1.905], [-7.62, 4.041, 0.0], [-3.81, 4.041, 0.0], [0.0, 4.041, 0.0], [-11.43, 4.041, 0.0], [-5.715, 2.694, 0.0], [-1.905, 2.694, 0.0], [-13.335, 2.694, 0.0], [-9.525, 2.694, 0.0], [-5.715, 1.347, 1.905], [-1.905, 1.347, 1.905], [-13.335, 1.347, 1.905], [-9.525, 1.347, 1.905], [-3.81, 0.0, 1.905], [0.0, 0.0, 1.905], [-11.43, 0.0, 1.905], [-7.62, 0.0, 1.905], [-3.81, 4.041, 3.81], [0.0, 4.041, 3.81], [-11.43, 4.041, 3.81], [-7.62, 4.041, 3.81], [-1.905, 2.694, 3.81], [-13.335, 2.694, 3.81], [-9.525, 2.694, 3.81], [-5.715, 2.694, 3.81], [-1.904, 1.332, 5.705], [-13.345, 1.334, 5.7], [-9.533, 1.344, 5.69], [-5.711, 1.351, 5.708], [-0.001, -0.022, 5.75], [-11.434, -0.006, 5.733], [-7.622, 0.01, 5.707], [-3.816, -0.007, 5.731], [-7.628, 4.057, 7.59], [-11.454, 4.035, 7.627], [-3.799, 4.039, 7.639], [-0.005, 4.011, 7.667], [-9.544, 2.71, 7.585], [-5.722, 2.714, 7.611], [-1.905, 2.675, 7.604], [-13.334, 2.667, 7.612], [-7.686, 5.488, 9.461], [-13.364, 1.226, 9.459], [-9.597, 1.383, 9.463], [-3.81, 5.383, 9.57], [-1.865, 1.285, 9.492], [-5.696, 1.363, 9.506], [-11.415, 5.305, 9.624], [-15.234, 5.267, 9.662], [-1.938, 2.684, 11.264], [-13.272, 2.521, 11.292], [-5.682, 2.865, 11.273], [-7.653, 4.108, 11.277], [-9.575, 2.731, 11.429], [-11.543, 3.997, 11.529], [-3.725, 4.147, 11.524], [-15.218, 3.979, 11.657], [-9.561, 1.033, 12.97], [-6.234, 2.196, 13.42], [-13.227, 1.405, 13.439], [-2.13, 1.694, 13.443], [-7.445, 5.282, 13.773], [-1.953, 4.411, 13.949], [-13.293, 4.067, 14.029], [-0.071, 1.393, 14.618], [-10.613, 3.602, 15.06], [-10.788, 0.868, 15.28], [-4.369, 2.076, 15.18], [-15.152, 5.043, 15.794], [-3.509, 4.487, 15.899], [-8.287, 0.857, 16.223], [-6.904, 1.597, 16.234], [-13.666, 4.674, 16.53], [-8.521, 3.792, 17.234], [-3.108, 3.478, 17.228], [-6.0, 2.372, 17.272], [-0.046, 4.59, 17.431], [-12.424, 0.271, 17.453], [-9.4, 1.083, 17.425], [-14.492, 1.992, 17.41], [-2.182, 0.737, 17.389], [-5.425, 5.133, 17.459], [-11.616, 3.163, 17.584], [-7.667, 1.108, 17.93], [-10.72, 0.184, 18.056], [-1.423, 3.47, 18.053], [-4.414, 2.321, 17.952], [-13.682, 4.567, 18.239], [-13.323, 3.405, 19.585], [-10.267, 4.432, 19.469], [-1.091, 2.319, 19.469], [-4.113, 1.178, 19.406], [-7.231, 5.44, 19.407], [-0.295, 5.063, 19.939], [-12.495, 0.791, 19.937], [-3.308, 3.922, 19.815], [-6.387, 2.809, 19.8], [-9.46, 1.836, 19.872], [-14.677, 2.337, 20.255], [-11.63, 3.398, 20.286], [-2.459, 1.199, 20.163], [-5.531, 5.476, 20.14], [-8.575, 4.434, 20.161], [-14.309, 1.184, 21.836], [-11.265, 2.294, 21.835], [-2.113, 5.459, 21.759], [-5.163, 4.354, 21.68], [-8.203, 3.309, 21.754], [-1.24, 2.712, 22.118], [-13.462, 3.828, 22.179], [-4.329, 1.636, 22.026], [-7.36, 0.587, 22.106], [-10.373, 4.911, 22.13], [-0.419, 5.496, 22.581], [-12.642, 1.241, 22.516], [-3.474, 4.353, 22.41], [-6.536, 3.328, 22.45], [-9.57, 2.268, 22.545]]}}], "notes_on_the_results": {"notes": ["in cells 1 and 2 the two interfaces together are rich in the semiconductor's anions, as the search could choose among a face's endings and add atoms; a real contact with fewer to draw on could have another barrier", "in 1 of its 2 cells the two crystals have mixed, so the interface isn't abrupt: the barrier there is that of the mixed layer found, and not of the contact's own crystal and face, and the interface energy includes the heat of that reaction, as far as this thin cell and short search let it go", "the search could add or remove atoms at the chemical potentials given, as if from a reservoir, and the interface energy includes what that gained; had the two crystals been their only source, with pure elements left over, the same cells would give 0.81 J/m², or less if those elements reacted in turn", "the calculated gap is 0.2 to 0.4 eV narrower than the measured one"]}, "run_times": ["structure search with the learned potential PET-MAD, 3 runs (143 to 250 atoms): 548 to 924 s each on 16 vCPUs (Intel Xeon).", "r²SCAN relaxation in our DFT code, 2 runs (143 to 192 atoms): 253 to 455 s each on 16 vCPUs (AMD EPYC, Intel Xeon).", "r²SCAN single point in our DFT code (143 atoms): 538 s on 16 vCPUs (AMD EPYC).", "r²SCAN single point in our DFT code (192 atoms): 275 s on 16 vCPUs (Intel Xeon)."]}